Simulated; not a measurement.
{"formula": "Mg3In4Ga2", "space_group": "C2/c", "property": "Bader charges", "method": {"name": "r²SCAN, with Bader's analysis of the density", "program": "our DFT code", "known_error": "In our tests on over 100 crystals, our DFT code's and VASP's mean charges of an element differed by 0.01 e in the median, and by about 0.3 e at most, in perchlorates, where our DFT code's match a calculation with all the electrons."}, "notes": ["Sites are numbered by element in the order of the structure's list, and are given only where an element's atoms differ by 0.05 e or more.", "A Bader charge is not an oxidation state: in a salt it's usually smaller, and in an alloy it also counts how the atoms share the space.", "Our own script averages the atoms' charges, and gives any maximum of the density on a bond between two like atoms of a non-metal or metalloid to those atoms.", "Electrons between the atoms, as in an electride, count as an atom's unless the density has a maximum there."], "values": {"mean_charges_e": {"Mg": 1.43, "In": -0.6, "Ga": -0.95}, "charges_of_unlike_sites_e": {"In1": -0.85, "In2": -0.35}, "mean_basin_volumes_Å3": {"Mg": 8.3, "In": 31.1, "Ga": 26.8}}, "structure": {"cell": {"a": 15.147, "b": 5.472, "c": 10.502, "beta": 111.43}, "sites": [["Mg", "4e", 0, 0.0792, 0.25], ["Mg", "8f", 0.1224, 0.4117, 0.8591], ["In", "8f", 0.0528, 0.2598, 0.5539], ["In", "8f", 0.1819, 0.2482, 0.1629], ["Ga", "8f", 0.1915, 0.0827, 0.4339]], "relaxed_in": "r²SCAN", "starting_structure": "a calculated one from the Alexandria database"}, "ground_state": {"method": "r²SCAN", "program": "our DFT code", "energy_above_hull_meV_per_atom": 75, "magnetic_order": "none"}, "run_times": {"this_property": ["Our DFT code, r²SCAN single point with Bader charges (18 atoms, 240 k-points): 29 s on 16 vCPUs (Intel Xeon)."]}}